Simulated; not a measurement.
{"series": "Loss of iBu from Y(iBu)Z2 as a radical, in the gas", "what_changes": "the ligand Z, which stays", "about": "These values are gathered from the members' own records, and the series may have further members that aren't given here. A pair of members is compared in the methods that have both. The methods disagree on it if two put it in opposite orders, each by more than any stated margin, and it's otherwise too close to tell if one is within that margin. Signs are counted likewise. A percentage is null where the mean size is within the margin. Agreement between methods doesn't show that they're right.", "quantities": [{"quantity": "the reaction's enthalpy at 298 K, in kJ/mol", "methods_and_checks": ["Single points, in Gaussian bases, on PBE0-D3(BJ) structures, with shared vibrational and spin–orbit terms. CCSD(T) is in a triple-zeta basis, with MP2's correction to quadruple zeta. A member may never have been made. The check that follows covers only the members that are marked as within it. On 30 measured transition metals' bond enthalpies (nearly all to F, Cl or methyl, and none of them to Zr or Hf), ωB97M-V is off by a mean of 18 kJ/mol (4.8%), and passes the marks that were set beforehand."], "members": [{"member": "YCp2(iBu) (Z = Cp)", "note": "The DFT code warned of YCp2 in CCSD(T) (large singles), so that method's value is less sure.", "ωB97M-V": 296.2, "PBE0-D3(BJ)": 275.4, "r²SCAN-D4": 267.8, "ωB97M(2)": 286.0, "CCSD(T)": 292.0}, {"member": "Y(iBu)3 (Z = iBu, isobutyl)", "ωB97M-V": 299.1, "PBE0-D3(BJ)": 276.8, "r²SCAN-D4": 268.5, "ωB97M(2)": 291.9, "CCSD(T)": 298.8}, {"member": "Y(iBu)Cl2 (Z = Cl)", "ωB97M-V": 288.9, "PBE0-D3(BJ)": 273.7, "r²SCAN-D4": 266.0, "ωB97M(2)": 280.0, "CCSD(T)": 287.2}], "agreement": {"margin": 4.0, "all methods": {"on_each_member's_sign": {"agree": 3, "disagree": 0}, "on_each_pair's_order": {"agree": 0, "disagree": 0, "too_close_to_tell": 3}}, "PBE0-D3(BJ) against ωB97M-V": {"on_each_member's_sign": {"agree": 3, "disagree": 0}, "on_each_pair's_order": {"agree": 0, "disagree": 0, "too_close_to_tell": 3}, "mean_difference": -19.4, "mean_absolute_difference_as_percent_of_the_mean_size": 6.6, "mean_absolute_difference_in_changes_between_members_as_percent_of_their_mean_size": 69.6}, "r²SCAN-D4 against ωB97M-V": {"on_each_member's_sign": {"agree": 3, "disagree": 0}, "on_each_pair's_order": {"agree": 0, "disagree": 0, "too_close_to_tell": 3}, "mean_difference": -27.3, "mean_absolute_difference_as_percent_of_the_mean_size": 9.3, "mean_absolute_difference_in_changes_between_members_as_percent_of_their_mean_size": 75.5}, "ωB97M(2) against ωB97M-V": {"on_each_member's_sign": {"agree": 3, "disagree": 0}, "on_each_pair's_order": {"agree": 2, "disagree": 0, "too_close_to_tell": 1}, "mean_difference": -8.77, "mean_absolute_difference_as_percent_of_the_mean_size": 3.0, "mean_absolute_difference_in_changes_between_members_as_percent_of_their_mean_size": 29.4}, "CCSD(T) against ωB97M-V": {"on_each_member's_sign": {"agree": 3, "disagree": 0}, "on_each_pair's_order": {"agree": 2, "disagree": 0, "too_close_to_tell": 1}, "mean_difference": -2.07, "mean_absolute_difference_as_percent_of_the_mean_size": 0.7, "mean_absolute_difference_in_changes_between_members_as_percent_of_their_mean_size": 38.2}}}, {"quantity": "the length of the bond that breaks, in Å", "methods_and_checks": ["Relaxed in PBE0-D3(BJ), in the DFT code. On 33 measured gas-phase bond lengths, PBE0-D3(BJ) is off by a mean of 0.009 Å (0.5%), and passes the marks that were set beforehand."], "members": [{"member": "YCp2(iBu) (Z = Cp)", "PBE0-D3(BJ)": 2.367}, {"member": "Y(iBu)3 (Z = iBu, isobutyl)", "PBE0-D3(BJ)": 2.353}, {"member": "Y(iBu)Cl2 (Z = Cl)", "PBE0-D3(BJ)": 2.286}]}]}